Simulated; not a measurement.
{"formula": "CaYAl3O7", "space_group": "Cmm2", "property": "piezoelectric response", "method": {"name": "r²SCAN, from the Berry phases and stresses of strained cells, the Born charges and the vibrations at Γ, at 0 K", "program": "dft", "known_error": "In our tests of r²SCAN on three crystals like wurtzite, d₃₃ was 2 to 20% from the measured one, and a soft crystal's coefficients, or those whose electrons' and atoms' parts largely cancel, can be much further off."}, "notes": ["The remaining notes are on the crystal's structure and ground state.", "The gap in r²SCAN is typically 20 to 30% too narrow, by our tests."], "caution": "Some of these results are doubtful; see the notes after them.", "structure": {"cell": {"a": 10.866, "b": 10.878, "c": 5.042}, "sites": [["Ca", "4e", 0, 0.1599, 0], ["Y", "4d", 0.3391, 0, 0.0316], ["Al", "4c", 0.25, 0.25, 0.516], ["Al", "4d", 0.146, 0, 0.4729], ["Al", "4e", 0, 0.3562, 0.5596], ["O", "2a", 0, 0, 0.3347], ["O", "2b", 0, 0.5, 0.7177], ["O", "4d", 0.1529, 0, 0.8146], ["O", "4e", 0, 0.3688, 0.2163], ["O", "8f", 0.1248, 0.2863, 0.7169], ["O", "8f", 0.2214, 0.1225, 0.3118]], "relaxed_in": "r²SCAN", "starting_structure": "a calculated one from the Alexandria database"}, "values": {"largest_longitudinal_e_C_per_m2": null, "largest_longitudinal_d_pC_per_N": null, "largest_shear_d_pC_per_N": null, "size_of_hydrostatic_d_pC_per_N": null, "largest_longitudinal_g_mV_m_per_N": null, "largest_thickness_coupling_k2_percent": null, "largest_shear_thickness_coupling_k2_percent": null, "largest_clamped_film_e31f_C_per_m2": null, "largest_harvesting_figure_GPa": null, "e_C_per_m2": null, "d_pC_per_N": null}, "ground_state": {"method": "r²SCAN", "program": "dft", "energy_above_hull_meV_per_atom": 34, "magnetic_order": "none"}, "notes_on_the_results": {"notes": ["No reliable coefficients were found. The lowest vibration at Γ has a frequency of 14i cm⁻¹, which is within its error of zero, so the calculation can't tell whether the crystal would distort. That vibration's kinetic energy is 42% O, 39% Y and 18% Ca."]}, "run_times": {"this_property": ["r²SCAN DFPT Γ-point phonons, permittivity and Born charges with their ground state (24 atoms, 45 k-points, further k-points of its own for the field's response): 47 s on 16 vCPUs (Intel Xeon)."]}}